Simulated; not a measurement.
{"material": "amorphous SiO₂/largely crystalline HfO₂ with an oxide layer of 50% Mg and 50% Rb", "family": "dipole layers between amorphous silica and largely crystalline hafnia", "design": {"dopant": "Rb", "codopant": "Mg", "share": 50}, "added_cations_1e14_per_cm2": {"Mg": 3.63, "Rb": 3.63}, "method": "Learned potentials made this structure. NEP89 quenched the two films, and PET-MAD relaxed them, and then, with every mass set to 25 u, melted the middle of the stack at 5000 K, held it at 3200 K for 4.5 ps, cooled it to 1400 K in 9 ps and then to 100 K, and relaxed it. r²SCAN at 500 eV (PAW, Γ point, dipole correction) then relaxed it for up to 12 steps, towards 0.12 eV/Å. Atoms tagged 0 stayed where the potentials put them, and those tagged 2 moved as one body. The undoped stacks' and crystalline oxides' values were calculated beforehand in the DFT code, with the same PAW files. A threshold shift is the vacuum step of a blank, which is the same stack with a layer of HfO₂, less this stack's.", "check_against_measurements": "This method missed its check: for six elements, differences between mean shifts were 0.32 V off, where 0.25 was allowed and predicting no change gives 0.44. That supports a large change's direction, and not its size. The other quantities are unchecked. No measured shift was compared for Rb.", "limits": "There is no silicon channel, gate metal or fixed charge, and the layer was put at the interface by hand. The potentials have no explicit long-range electrostatics. PET-MAD's energies favour large dipoles more than r²SCAN's do, so it probably exaggerates differences between layers. The slab's free faces can set its gap. The melt's height is fixed by an assumed volume for each oxide, which the added thickness mostly repeats.", "note": "This is one small glass. Its step scatters from glass to glass by 0.6 to 1.2 V, depending on the layer, so only the mean of many is a prediction. A state's shares are as the DFT code divides it among the atoms, and another division would give other shares.", "zero_of_the_shifts": "The blank only adds HfO₂ to HfO₂, which should shift nothing, yet its vacuum step lies 0.26 ± 0.05 V from that of the stack with no layer, for an unknown cause. So the zero of these shifts is unsure by about that much, and those from the blank were mostly more negative than the measured ones.", "threshold_shift_of_all_cells_V": {"mean": -1.329, "standard_error": 0.092, "cells": 126, "mean_from_the_stack_with_no_layer": -1.071}, "r2SCAN": {"vacuum_step_hafnia_less_silica_eV": -0.303, "slab_gap_eV": 3.531, "highest_filled_state_shares": {"O": 0.95, "Si": 0.02, "Hf": 0.02, "Rb": 0.0, "Mg": 0.02}, "lowest_empty_state_shares": {"O": 0.58, "Si": 0.14, "Hf": 0.02, "Rb": 0.22, "Mg": 0.03}, "threshold_shift_V": -1.241, "largest_force_left_eV_per_angstrom": 0.106, "dopants": {"Mg": {"effective_coordination_number": 4.37, "oxygen_bond_angstrom": 2.038, "share_of_its_oxygens_on_Si": 0.43, "share_of_its_oxygens_on_Hf": 0.64}, "Rb": {"effective_coordination_number": 4.97, "oxygen_bond_angstrom": 2.979, "share_of_its_oxygens_on_Si": 0.57, "share_of_its_oxygens_on_Hf": 0.52}}, "Si_O_Si_bridges": 44, "oxygens_on_one_Si": 9, "O_O_bonds": 0}, "structure_from_the_learned_potentials": {"cell_angstrom": [10.5, 10.5, 29.0], "elements": "O Si Si Si O O O Si O O O O O O O Si O O Si Si O O Si O O Si O O Si O Si O Si O Si O O O Si O O O O O Si Si O O O Si O O O O Si O O Si O O O O O Si O Si O Si Si Si O O O O O Hf O Hf O O Hf Hf Hf Hf Hf O O O Hf O O O O Hf O Hf O O O O O O O O O O O O O Hf O Hf Hf O Hf Hf O O O O Hf Hf O O O Hf O O Hf O Hf Hf Hf O O O Hf O O O O Hf O O O O Rb Mg O O Rb Rb Mg Mg Rb O O Mg", "tags": "11101010011010101100010010001110100001111110111101101010100001010011101011112111111121212122222122121222122212212221111121112221112222112212212111111111111111", "positions_angstrom": [[6.098, 7.169, 10.972], [6.217, 9.699, 10.324], [1.918, 7.095, 11.999], [6.634, 8.382, 7.539], [6.572, 1.257, 12.531], [3.826, 2.789, 8.854], [7.42, 9.593, 11.416], [9.465, 2.589, 8.306], [0.504, 2.255, 7.842], [7.375, 5.132, 11.448], [0.867, 7.547, 10.824], [0.215, 10.23, 7.8], [4.775, 9.26, 10.96], [9.564, 5.928, 6.119], [5.898, 0.727, 9.968], [0.152, 10.073, 6.164], [0.3, 2.996, 11.868], [7.821, 7.059, 13.064], [8.408, 1.641, 5.87], [4.251, 2.934, 7.314], [5.741, 6.997, 7.54], [5.051, 7.886, 13.278], [5.97, 5.375, 7.461], [7.142, 5.053, 6.398], [4.722, 4.612, 10.754], [5.689, 0.572, 6.132], [8.088, 7.968, 6.995], [10.138, 7.206, 8.429], [10.203, 1.701, 11.004], [1.535, 5.493, 12.346], [6.328, 4.471, 10.432], [8.391, 1.663, 7.504], [3.734, 3.372, 10.35], [6.766, 9.087, 8.981], [2.854, 0.858, 6.177], [1.548, 0.157, 5.505], [4.211, 0.313, 5.462], [0.925, 0.959, 10.098], [10.197, 6.788, 9.982], [7.962, 7.429, 15.514], [6.708, 2.95, 10.63], [7.8, 10.046, 14.041], [2.228, 3.822, 10.498], [4.683, 4.481, 7.014], [7.567, 6.743, 11.532], [9.083, 8.107, 16.805], [1.968, 8.068, 13.282], [9.246, 2.327, 9.872], [3.076, 2.492, 6.252], [8.503, 6.343, 14.384], [10.464, 5.186, 10.265], [6.43, 4.784, 8.897], [8.747, 7.197, 10.558], [9.149, 4.119, 7.91], [4.786, 7.821, 11.717], [2.651, 0.53, 7.788], [3.416, 7.042, 11.353], [9.586, 7.378, 6.896], [9.504, 0.503, 5.471], [8.792, 3.213, 5.471], [6.974, 1.133, 5.281], [4.265, 2.22, 11.426], [6.045, 9.573, 6.626], [5.84, 1.751, 11.185], [5.433, 1.809, 7.168], [8.686, 4.574, 6.416], [9.308, 0.827, 12.059], [7.839, 0.154, 12.599], [0.948, 4.4, 11.285], [1.196, 0.878, 8.421], [8.824, 5.143, 19.706], [10.424, 8.464, 5.999], [8.211, 2.56, 19.993], [0.149, 2.926, 17.671], [1.447, 2.749, 20.11], [6.82, 5.802, 16.668], [10.137, 1.299, 21.904], [2.824, 4.568, 19.706], [4.676, 9.802, 15.285], [1.199, 7.982, 20.094], [4.282, 0.041, 17.095], [10.05, 3.446, 19.47], [9.842, 9.728, 19.738], [6.751, 8.554, 19.278], [6.637, 5.078, 23.292], [0.835, 5.132, 19.398], [4.888, 9.03, 23.657], [5.132, 2.285, 20.078], [4.888, 7.662, 22.186], [4.898, 7.903, 20.127], [3.132, 3.827, 21.707], [6.637, 6.546, 21.898], [10.14, 3.827, 21.71], [10.136, 5.076, 23.295], [3.135, 1.298, 21.901], [6.551, 1.329, 19.211], [4.884, 3.78, 23.657], [1.389, 9.026, 23.658], [7.652, 5.049, 14.906], [10.136, 6.546, 21.902], [5.669, 1.605, 17.382], [1.389, 3.78, 23.669], [1.386, 0.969, 23.719], [8.387, 0.973, 23.718], [5.547, 10.087, 18.827], [8.383, 6.224, 23.716], [6.644, 3.825, 21.709], [4.888, 0.971, 23.711], [4.808, 4.806, 19.59], [4.887, 2.412, 22.186], [6.644, 9.075, 21.703], [1.796, 1.683, 18.238], [1.386, 7.661, 22.184], [1.386, 6.223, 23.716], [8.387, 7.663, 22.184], [10.075, 6.664, 19.19], [6.93, 4.036, 17.929], [5.456, 7.225, 15.933], [4.931, 4.899, 16.521], [3.721, 8.55, 17.519], [10.137, 10.323, 23.29], [3.103, 8.568, 19.469], [2.853, 0.027, 18.901], [2.521, 6.802, 15.577], [3.138, 6.547, 21.902], [6.639, 10.326, 23.288], [10.139, 9.076, 21.702], [8.561, 7.812, 20.118], [6.785, 4.806, 19.722], [6.626, 6.574, 18.581], [1.386, 2.414, 22.193], [8.389, 2.416, 22.191], [3.136, 10.323, 23.288], [8.392, 3.781, 23.668], [7.974, 10.344, 19.675], [9.234, 6.48, 17.336], [3.136, 5.075, 23.293], [6.64, 1.297, 21.899], [10.139, 8.537, 18.185], [4.888, 6.223, 23.719], [8.39, 9.03, 23.66], [3.817, 6.558, 17.007], [3.136, 9.075, 21.702], [7.729, 8.869, 17.432], [2.93, 6.464, 18.792], [10.115, 8.746, 15.733], [0.957, 4.214, 15.477], [4.938, 3.418, 17.785], [0.137, 0.773, 18.977], [2.699, 1.142, 16.5], [2.876, 0.616, 13.51], [9.016, 0.892, 16.192], [0.786, 7.556, 14.827], [6.454, 8.747, 14.874], [5.105, 4.823, 13.719], [10.061, 6.175, 14.235], [2.99, 3.407, 18.119], [3.733, 8.143, 14.649]]}, "structure_after_r2SCAN": {"cell_angstrom": [10.5, 10.5, 29.0], "elements": "O Si Si Si O O O Si O O O O O O O Si O O Si Si O O Si O O Si O O Si O Si O Si O Si O O O Si O O O O O Si Si O O O Si O O O O Si O O Si O O O O O Si O Si O Si Si Si O O O O O Hf O Hf O O Hf Hf Hf Hf Hf O O O Hf O O O O Hf O Hf O O O O O O O O O O O O O Hf O Hf Hf O Hf Hf O O O O Hf Hf O O O Hf O O Hf O Hf Hf Hf O O O Hf O O O O Hf O O O O Rb Mg O O Rb Rb Mg Mg Rb O O Mg", "tags": "11101010011010101100010010001110100001111110111101101010100001010011101011112111111121212122222122121222122212212221111121112221112222112212212111111111111111", "positions_angstrom": [[6.124, 7.069, 11.065], [6.198, 9.637, 10.349], [1.909, 7.045, 12.043], [6.634, 8.382, 7.539], [6.572, 1.24, 12.513], [3.826, 2.789, 8.854], [7.405, 9.562, 11.433], [9.465, 2.589, 8.306], [0.504, 2.255, 7.842], [7.425, 5.015, 11.431], [0.89, 7.509, 10.834], [0.215, 10.23, 7.8], [4.775, 9.137, 10.976], [9.564, 5.928, 6.119], [5.801, 0.645, 9.987], [0.152, 10.073, 6.164], [0.29, 2.971, 11.857], [7.897, 6.914, 13.094], [8.408, 1.641, 5.87], [4.251, 2.934, 7.314], [5.741, 6.997, 7.54], [5.067, 7.852, 13.35], [5.97, 5.375, 7.461], [7.142, 5.053, 6.398], [4.745, 4.574, 10.776], [5.689, 0.572, 6.132], [8.088, 7.968, 6.995], [10.138, 7.206, 8.429], [10.19, 1.679, 11.0], [1.485, 5.456, 12.377], [6.339, 4.409, 10.421], [8.391, 1.663, 7.504], [3.74, 3.35, 10.363], [6.766, 9.087, 8.981], [2.854, 0.858, 6.177], [1.548, 0.157, 5.505], [4.211, 0.313, 5.462], [0.916, 0.945, 10.087], [10.216, 6.76, 9.984], [7.94, 7.404, 15.545], [6.663, 2.865, 10.526], [7.783, 10.039, 14.061], [2.24, 3.809, 10.52], [4.683, 4.481, 7.014], [7.607, 6.625, 11.569], [9.019, 8.086, 16.874], [1.938, 8.011, 13.328], [9.246, 2.321, 9.866], [3.076, 2.492, 6.252], [8.506, 6.267, 14.482], [10.494, 5.157, 10.233], [6.43, 4.784, 8.897], [8.758, 7.125, 10.574], [9.149, 4.119, 7.91], [4.805, 7.732, 11.79], [2.651, 0.53, 7.788], [3.427, 6.95, 11.446], [9.586, 7.378, 6.896], [9.504, 0.503, 5.471], [8.792, 3.213, 5.471], [6.974, 1.133, 5.281], [4.246, 2.19, 11.438], [6.045, 9.573, 6.626], [5.808, 1.7, 11.174], [5.433, 1.809, 7.168], [8.686, 4.574, 6.416], [9.29, 0.798, 12.042], [7.828, 0.128, 12.608], [0.944, 4.372, 11.288], [1.196, 0.878, 8.421], [8.715, 5.155, 19.816], [10.424, 8.464, 5.999], [8.116, 2.576, 20.095], [0.046, 2.9, 17.789], [1.356, 2.753, 20.202], [6.786, 5.802, 16.776], [10.035, 1.316, 22.004], [2.724, 4.582, 19.801], [4.642, 9.806, 15.382], [1.072, 8.009, 20.185], [4.207, 0.048, 17.191], [9.952, 3.459, 19.577], [9.766, 9.707, 19.832], [6.663, 8.557, 19.345], [6.535, 5.095, 23.393], [0.736, 5.14, 19.473], [4.786, 9.047, 23.757], [5.078, 2.342, 20.149], [4.786, 7.679, 22.287], [4.805, 7.929, 20.221], [3.03, 3.845, 21.807], [6.535, 6.563, 21.998], [10.038, 3.844, 21.81], [10.034, 5.094, 23.396], [3.033, 1.316, 22.002], [6.476, 1.342, 19.289], [4.782, 3.798, 23.758], [1.287, 9.044, 23.759], [7.62, 5.006, 15.025], [10.034, 6.564, 22.003], [5.577, 1.619, 17.46], [1.287, 3.797, 23.77], [1.284, 0.987, 23.82], [8.285, 0.99, 23.818], [5.477, 10.109, 18.911], [8.281, 6.242, 23.816], [6.542, 3.843, 21.81], [4.786, 0.988, 23.812], [4.697, 4.861, 19.653], [4.785, 2.429, 22.286], [6.542, 9.092, 21.804], [1.718, 1.675, 18.344], [1.284, 7.679, 22.284], [1.284, 6.24, 23.817], [8.285, 7.681, 22.285], [9.963, 6.663, 19.295], [6.846, 4.032, 18.04], [5.427, 7.226, 16.029], [4.876, 4.899, 16.605], [3.697, 8.548, 17.631], [10.035, 10.341, 23.39], [3.009, 8.561, 19.559], [2.801, 0.032, 18.976], [2.521, 6.8, 15.676], [3.036, 6.564, 22.002], [6.537, 10.344, 23.389], [10.037, 9.093, 21.803], [8.456, 7.828, 20.216], [6.68, 4.786, 19.838], [6.54, 6.578, 18.683], [1.284, 2.432, 22.293], [8.287, 2.433, 22.291], [3.034, 10.34, 23.389], [8.29, 3.798, 23.768], [7.901, 10.345, 19.718], [9.103, 6.458, 17.436], [3.034, 5.093, 23.394], [6.538, 1.315, 21.999], [10.021, 8.519, 18.265], [4.786, 6.241, 23.82], [8.288, 9.047, 23.76], [3.789, 6.559, 17.132], [3.034, 9.092, 21.802], [7.628, 8.85, 17.448], [2.808, 6.489, 18.878], [10.086, 8.702, 15.82], [1.049, 4.226, 15.713], [4.854, 3.431, 17.888], [0.092, 0.731, 19.078], [2.618, 1.149, 16.582], [2.854, 0.586, 13.618], [8.938, 0.882, 16.288], [0.78, 7.522, 14.906], [6.468, 8.772, 15.038], [5.13, 4.738, 13.808], [10.071, 6.085, 14.407], [2.896, 3.426, 18.213], [3.776, 8.093, 14.749]]}, "run_times": ["melt and quench of 2 cells with the learned potential PET-MAD, 64 runs (158 atoms): 4,064 to 5,571 s each on 4 vCPUs (AMD EPYC).", "r²SCAN relaxation, 126 runs (158 atoms): 115 to 1,168 s each on 16 vCPUs (AMD EPYC, Intel Xeon).", "HSE06 single point, 4 runs (158 atoms): 514 to 966 s each on 16 vCPUs (AMD EPYC, Intel Xeon)."]}